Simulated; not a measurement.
{"formula": "Sr3SiO5", "space_group": "P4/ncc", "property": "Bader charges", "method": {"name": "r²SCAN, with Bader's analysis of the density", "program": "our DFT code", "known_error": "In our tests on over 100 crystals, our DFT code's and VASP's mean charges of an element differed by 0.01 e in the median, and by about 0.3 e at most, in perchlorates, where our DFT code's match a calculation with all the electrons."}, "notes": ["Sites are numbered by element in the order of the structure's list, and are given only where an element's atoms differ by 0.05 e or more.", "A Bader charge is not an oxidation state: in a salt it's usually smaller, and in an alloy it also counts how the atoms share the space.", "Our own script averages the atoms' charges, and gives any maximum of the density on a bond between two like atoms of a non-metal or metalloid to those atoms.", "The remaining notes are on the crystal's structure and ground state.", "The gap in r²SCAN is typically 20 to 30% too narrow, by our tests."], "caution": "The crystal's structure or ground state is in some doubt; see the notes after the results.", "structure": {"origin_choice": 2, "cell": {"a": 6.956, "c": 10.788}, "sites": [["Sr", "4c", 0.25, 0.25, 0.0088], ["Sr", "8f", 0.0614, 0.9386, 0.25], ["Si", "4b", 0.75, 0.25, 0], ["O", "4c", 0.25, 0.25, 0.2798], ["O", "16g", 0.0911, 0.6521, 0.4079]], "relaxed_in": "r²SCAN", "starting_structure": "a measured one from the Crystallography Open Database"}, "values": {"mean_charges_e": {"Sr": 1.6, "Si": 3.29, "O": -1.62}, "charges_of_unlike_sites_e": {"O1": -1.52, "O2": -1.64}, "mean_basin_volumes_Å3": {"Sr": 16.5, "Si": 2.8, "O": 15.7}}, "ground_state": {"method": "r²SCAN", "program": "our DFT code", "energy_above_hull_meV_per_atom": 6, "magnetic_order": "none"}, "notes_on_the_results": {"notes": ["The remaining notes are on the crystal's structure and ground state.", "Learned potentials relaxed some other structures of this formula and put them higher, and DFT didn't calculate them, so one may still be lower."]}, "run_times": {"this_property": ["Our DFT code, r²SCAN single point with Bader charges (36 atoms, 72 k-points): 16 s on 16 vCPUs (Intel Xeon)."]}}